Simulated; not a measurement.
{"film": "amorphous In–Ga–Zn oxide (In:Ga:Zn = 2:1:3)", "defect": "two H in an oxygen vacancy", "method": "Plane-wave PAW DFT in our DFT code, at the one k-point (¼, ¼, ¼) and at the film's own fixed lattice. r²SCAN found the structures, with the middle of a smooth cutoff at 330 eV in the searches and then at 540 eV. HSE06, DD-PBE0 and HISS are single points at those structures, at 510 eV. DD-PBE0 has 1/ε∞ = 0.26 of exact exchange, by the film's calculated ε∞, and HISS is a double range-separated hybrid. An even number of electrons was relaxed without spin, and then tested for a lower magnetic state in r²SCAN, but in the hybrids only at saddles with a narrow gap. \"HSE06, relaxed\" is no single point, but has each structure converged again in HSE06. At each charge DFT relaxed starting structures about the site, and for a full shell that stayed there a learned potential proposed more. The lowest form at the site was taken, which needn't be the lowest in the cell. Where hops were searched, it then settled, step by step, into any lower minimum that it reaches with its electrons kept, either over less than 0.2 eV or, if that minimum is no hop away, by a way no higher than its lowest hop. Values are for the settled form unless they say otherwise. At charge 0 only forms with both H on metals were searched, and others may lie lower. At +2, which was searched less widely, the pair is H₂, or one H on metal with a hydroxyl near it. A formation energy has the Fermi level at the conduction edge, counts O from ½O₂ and H from ½H₂ at rest, and has Kumagai and Oba's correction for a charge's images. A level (q/q′) is the Fermi level at which those charges tie. Levels are counted from the same method's conduction edge in the perfect cell, with its atoms at rest, so a negative one is in the gap and a positive one in the band. A hop moves an O or H by over 1.5 Å to another site, or changes what an H is bonded to. It keeps any trapped electrons at every minimum and saddle on its way, and in r²SCAN has a barrier back of at least 0.15 eV. Its barrier is r²SCAN's highest saddle over the start, with no zero-point energy or correction for images. Where it has several, those within 0.1 eV of that one were tested too, and some lower ones, as where its prefactor is large. Its rate adds the waiting time over any of them that lengthens the wait by a quarter or more in some method. An untested one may still be the slowest. A rate is along that one way, and counts no time in any minimum but the start. A hop's end may fall further. A single hop may be undone, so these aren't the activation energies of diffusion. Rates are from harmonic transition-state theory with quantum modes and no thermal expansion, times Skodje and Truhlar's tunnelling factor for a parabolic barrier. A prefactor is one saddle's rate divided by exp(−barrier/kT), so it includes the zero-point energy, which the barrier leaves out. Every method's rate has r²SCAN's prefactor, in which any other mode within 15 cm⁻¹ of zero counts as 15. A site that has no such form, as one that traps nothing, has no value. A hop is a site's lowest of its sort in r²SCAN, even where the defect would sooner ionise. A site has no value where none of that sort was converged, and may have none where its search suggests a lower one, so those that have one needn't be typical. Nor has it one in a method in which the hop is shallow, with a filled level at its start or a counted saddle over the conduction edge or within 0.3 eV of it. Two sites of a cell that give the same values, as where they lead to one form, count once. Each quantity is over the sites that have it in all the methods shown, and a method that lacks over a fifth of its sites isn't shown. Sites are grouped by the metals about the vacant site, the hydroxyl's O or the hydride, and for a level about the O that was taken out.", "film's_making": "The film is modelled by 7 cubic, periodic and stoichiometric cells of 162 atoms, with no surface and no hydrogen of their own. A learned potential cooled each from a melt, at 10 K/ps from 1,900 to 700 K, at no pressure. 3 more of this film's cells were dropped for beginning to crystallise. r²SCAN relaxed the cells to zero pressure, though a cube keeps a shear stress of about 1 GPa, and aged them: it put a vacancy (neutral, and +2) or a proton at each O, or a hydride beside each metal atom, relaxed, undid that and relaxed again, and kept any form that was over 0.04 eV lower with no O–O or metal–metal bond. A wider search can still find lower ones. A sputtered or ALD film isn't made so, and its structure may differ.", "known_errors": {"levels": "At 34 sites r²SCAN's search was repeated with twice the effort and another seed. Of their 60 forms, 49 kept their energy within 0.05 eV. Seven came out lower, by up to 0.4 eV (about 30% of r²SCAN's gap), and four higher, by up to 0.75. Forms in five compositions were relaxed again in cells eight times as large, in r²SCAN at the lower cutoff and with no new search. Some bare vacancies then gave their electrons to the band, and fell by 0.4 to 1.5 eV (30% of r²SCAN's gap or more), so the small cell can hold forms that a film wouldn't. They were all three neutral ones whose filled level lay within 0.3 eV of the conduction edge, three of 13 from there to 0.7, and seven of nine at +1 within 0.6, but none of 13 deeper forms. With electrons kept at the defect, 39 levels moved by 0.05 eV (root mean square; 4% of that gap), and 81 formation energies by 0.06, but 20 others, in which more than five atoms move over 0.5 Å, by 0.18 (15%). At the same structures, 16 r²SCAN levels differed in VASP by 0.04 eV, and 40 formation energies by 0.07 (root mean squares; 3 and 5% of the gap). From each method's conduction edge, 29 levels lay on average 0.57 eV higher in r²SCAN than in the RPA with G₀W₀'s edge, and 0.40 higher in HSE06 (19 and 14% of G₀W₀'s gap). DD-PBE0's and HISS's differed from the RPA's by 2 and 5% of it (root mean squares), though their gaps are 17% wider.", "hops": "At 34 sites r²SCAN's search was repeated with twice the effort and another seed. Of their 50 lowest barriers, 37 stayed within 0.05 eV. The rest moved by a median of 24%, and three several-fold, mostly as the defect began in another form. At the full cutoff and with opposite finite differences, 12 hops' r²SCAN prefactors moved by 0.08 of a decade (root mean square; 20%), but the harmonic approximation itself wasn't tested. Converged again in cells eight times as large, in r²SCAN at the lower cutoff, 61 barriers moved by 0.10 eV (root mean square; 12% of their mean), and most where the defect rearranges the film widely. Nine more had saddles whose filled level lay over r²SCAN's conduction edge or within 0.3 eV of it, and at least four of those ionised. Even with their electrons kept at the defect, the nine fell by 25% on average (17% in HSE06 at those structures), and two by over 75%. At the same structures, 31 r²SCAN barriers differed in VASP by 0.05 eV (root mean square; 6%). Against the RPA at the same structures, 36 barriers of defects with H were on average 12% lower in r²SCAN, and 7 to 8% in HSE06 and DD-PBE0, while HISS's scattered by 12%. For 24 of bare vacancies, the root mean square difference was 5% in HSE06 and DD-PBE0, 10% in r²SCAN and 14% in HISS."}, "lab_check": {"levels": "We found no measured thermodynamic level or formation energy of this defect in an amorphous film, so those and their trends with composition are unchecked. HSE06's gap of amorphous InGaZnO₄ is 21% under measured ones, and DD-PBE0's and HISS's are 8 to 9% over.", "hops": "We found no measured barrier or rate that is known to be this defect's, so these values are unchecked. Models of films' anneals and transistors' drift that were built on like calculations have missed their tests against measurements."}, "density_g/cm³": 6.06, "sites": "7 in 7 cells, each chosen at random, apart from its cell's others", "of_which_are_in_a_lower_form_of_their_cell,_to_which_the_defect_led,_and_needn't_be_typical": 2, "the level (+2/0) from the conduction edge, in eV": {"sites": 7}, "the level (+2/0) from the conduction edge once each charge has made the most downhill of its lowest few hops, if any, in eV": {"sites": 7}, "the formation energy at charge +2, in eV": {"sites": 7}, "the formation energy at charge 0, in eV": {"sites": 7}, "the energy of filling the same site's vacancy from H₂, from charge 0 to 0, for each H and with electrons at the conduction edge, in eV": {"sites": 5}, "the energy of filling the same site's vacancy from H₂, from charge +2 to 0, for each H and with electrons at the conduction edge, in eV": {"sites": 4}, "the barrier of the lowest hop found at charge 0 (from two H on metals to one H on metal and a hydroxyl), in eV": {"sites": 6, "note": "In r²SCAN the hop is shallow at 2 of them, where a larger cell would probably lower its barrier."}, "log10 of the rate per second of the lowest hop found at charge 0 (from two H on metals to one H on metal and a hydroxyl), at 100 °C": {"sites": 6}, "log10 of the rate per second of the lowest hop found at charge 0 (from two H on metals to one H on metal and a hydroxyl), at 250 °C": {"sites": 6}, "log10 of the rate per second of the lowest hop found at charge 0 (from two H on metals to one H on metal and a hydroxyl), at 400 °C": {"sites": 6}, "the barrier of the lowest hop found at charge 0 (H moves among the metals), in eV": {"sites": 7}, "log10 of the rate per second of the lowest hop found at charge 0 (H moves among the metals), at 100 °C": {"sites": 6, "note": "At 1 of the 7 sites the hop is too fast for the theory in some method, and the mean takes its formula's rate all the same, up to kT/h."}, "log10 of the rate per second of the lowest hop found at charge 0 (H moves among the metals), at 250 °C": {"sites": 6, "note": "At 1 of the 7 sites the hop is too fast for the theory in some method, and the mean takes its formula's rate all the same, up to kT/h."}, "log10 of the rate per second of the lowest hop found at charge 0 (H moves among the metals), at 400 °C": {"sites": 6, "note": "At 1 of the 7 sites the hop is too fast for the theory in some method, and the mean takes its formula's rate all the same, up to kT/h."}}